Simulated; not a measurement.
{"formula": "YAlGe", "space_group": "Cmcm", "property": "Seebeck coefficient against doping and temperature", "of": {"carriers": "holes"}, "method": {"name": "Boltzmann equation at a constant relaxation time, on HSE06's bands with spin–orbit coupling, as our own script fitted them to its levels and r²SCAN's", "program": "The DFT code and BoltzTraP2 26.3.1", "known_error": "In our tests on five undoped semimetals at 300 K, it had the wrong sign in two, and missed the measured coefficients by 8 to 79 μV/K, while it gave another, Fe₂VAl, a false gap of about 1 eV. In later tests with the DFT code on ScAs and WSi₂, whose bands overlap by over 1 eV, it had the right signs, and missed their small coefficients by up to 7 μV/K. Our only test on a doped crystal whose bands overlap by over 0.1 eV in r²SCAN was Cu₃SbSe₄, which is really a semiconductor, and there it missed measured coefficients by up to 370 μV/K."}, "notes": ["Each mass is that of one parabolic band with as many holes and the same conductivity or Seebeck coefficient. Those are of the holes alone, and count the undoped crystal's own among them.", "The values without an axis are for grains of all orientations side by side.", "While one sign of carrier conducts, the coefficient depends on how the relaxation time changes with energy, and not on its length. The second set of values has scattering in proportion to the density of states, which in doped crystals missed measurements by more, nearly always falling short, and sometimes had the wrong sign. Among undoped semimetals it had the measured sign in CoSi, NbP, NbAs, TaAs and ScAs, but on r²SCAN's bands not in Fe₂VAl.", "Doping only moves the Fermi level in the static crystal's bands, which is crude at 10²¹ per cm³. Phonon drag and polarons are left out, and whether the crystal can be so doped or so heated isn't calculated."], "caution": "Some of these results are doubtful; see the notes after them.", "values": {"seebeck_coefficient_microvolt_per_K": null}, "structure": {"cell": {"a": 4.032, "b": 10.476, "c": 5.758}, "sites": [["Y", "4c", 0, 0.3101, 0.25], ["Al", "4a", 0, 0, 0], ["Ge", "4c", 0, 0.6049, 0.25]], "relaxed_in": "r²SCAN", "starting_structure": "a measured one from the Crystallography Open Database"}, "ground_state": {"method": "r²SCAN", "program": "dft", "energy_above_hull_meV_per_atom": 0, "magnetic_order": "none"}, "notes_on_the_results": {"notes": ["The interpolation misses further points by about 15 meV, which is more than our check allows. So the figures are only a guide, and aren't counted as this crystal's values.", "The bands are r²SCAN's, corrected by a fit to HSE06's own levels at 103 k-points. Near the edges the fit misses a point that is left out of it by about 19 meV, on average.", "The bands have an overlap of 2.12 eV, against an overlap of 1.88 eV in r²SCAN with spin–orbit coupling. A narrow gap or an overlap can change much with the method, and these results with it.", "Within 0.3 eV of their top, the valence bands have maxima at a point near k = (0, 0.81, 0.15) (4 valleys) and at a point near k = (0, 1, 0.15) (2 valleys, 0.06 eV lower). Here k is in the reciprocal axes of the conventional cell. Valleys with a barrier of under 15 meV between them count as one.", "BoltzTraP2 interpolated the bands from 848 k-points that symmetry leaves distinct, and misses further points in and around the overlap by about 15 meV.", "If the real crystal has a gap, even HSE06 may leave it too narrow or closed, since the structure was relaxed without one, which can move the bonds that set it.", "The undoped crystal's own electrons and holes change the coefficient by 10 μV/K or more up to 10²⁰ per cm³ at 300 K, up to 10²¹ at 600 K and up to 10²¹ at 900 K, and the second set's often at heavier doping and lower temperature too. Those values hang on the overlap, and on giving electrons and holes the same relaxation time.", "The undoped values hang on the overlap, and the coefficient above all on the assumption that electrons and holes have the same relaxation time. At 300, 600 and 900 K the two sets disagree even in its sign, so the bands alone don't settle it.", "The highest power factor is sought among the dopings of 10¹⁷ to 10²¹ per cm³ that give the coefficient the carriers' own sign, and leave the Fermi level within 0.5 eV of the overlap. At 300, 600 and 900 K its coefficient is under 100 μV/K in size, so the carriers' own conduction of heat would leave a poor thermoelectric.", "The remaining notes are on the crystal's structure and ground state.", "Learned potentials relaxed some other structures of this formula and put them higher, and DFT didn't calculate them, so one may still be lower."]}, "run_times": {"this_property": ["r²SCAN+SOC single point with band energies, 11 runs (6 atoms, 400 k-points): from 10 s (bands at 18 k-points) to 19 s (bands at 146 k-points) on 16 vCPUs (AMD EPYC), summing to 2.6 min.", "Gaussian-process model of a hybrid's correction to the bands, 5 runs: 2 s each on 4 vCPUs (Intel Xeon), summing to 10 s.", "HSE06+SOC single point with band energies, 4 runs (6 atoms, 60 k-points, light settings): from 5.0 min (bands at 20 k-points) to 6.3 min (bands at 25 k-points) on 16 vCPUs (AMD EPYC), summing to 22 min.", "BoltzTraP2, band interpolation and Boltzmann transport (6 atoms, 12 bands, 848 irreducible k-points): 50 s on 4 vCPUs (Intel Xeon).", "BoltzTraP2, band interpolation and search for valleys (6 atoms, 12 bands, 848 irreducible k-points): 40 s on 4 vCPUs (Intel Xeon).", "Together these used 6.6 vCPU-hours."]}}